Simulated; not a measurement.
{"formula": "Ag4HfTe4", "space_group": "I-42m", "property": "phonon spectrum", "method": {"name": "harmonic phonons by finite displacements in r²SCAN+rVV10", "program": "The DFT code for the forces and phonopy 4.13 for the interpolation, with our own scripts for the force constants and sums", "known_error": "In our tests of r²SCAN on insulators without moments, the highest optical frequency at Γ, without any longitudinal shift, was typically 1.3% from the measured one (91 crystals) and the entropy at 298 K 1.2% (62), with nine in ten within about 6 and 4%, but one soft polar mode was 30% too low."}, "notes": ["The force constants are from frozen waves at 4 distinct wavevectors, on a superlattice that is at least 12 Å across.", "The LO–TO splitting is from Born charges and ε∞ found by perturbation theory with r²SCAN.", "The optical frequencies at Γ are without the shift of the longitudinal modes.", "The sums over the modes are given whether or not the crystal survives to each temperature, and leave out anharmonicity and thermal expansion.", "An instability between the calculated wavevectors could be missed, as could a weak one to a uniform strain.", "The Debye temperature is that of a Debye spectrum with the same mean frequency, and can lie far from the usual one, which rests on the sound waves.", "The dispersion's lines are in the reciprocal axes of the conventional cell, and run from Γ up to the wave that doubles the primitive cell. A point with * is interpolated, which is least sure for the lowest branches, and can make a real mode imaginary. At ζ = 0 the longitudinal modes have their shift for that direction.", "Wavevectors q are in the reciprocal axes of the conventional cell.", "The values leave out spin–orbit coupling.", "The remaining notes are on the crystal's structure and ground state.", "r²SCAN+rVV10 puts Cu's and Ag's filled d levels too high, so such a compound's gap is typically 0.6 to 1.1 eV too narrow, and can close.", "With spin–orbit coupling a gap in r²SCAN+rVV10 is usually too narrow, so it needn't be nearer the real one than the gap without."], "values": {"has_imaginary_modes": false, "highest_frequency_cm-1": 196, "optical_frequencies_at_gamma_cm-1": [30, 30, 37, 53, 53, 65, 87, 87, 90, 97, 97, 98, 116, 130, 130, 136, 136, 137, 141, 141, 174, 188, 189, 189], "highest_longitudinal_frequency_at_gamma_cm-1": 195, "frequencies_at_zone_boundary_cm-1": {"q = (1/2, 1/2, 0)": [17, 20, 25, 37, 41, 42, 51, 60, 74, 74, 85, 91, 95, 98, 101, 128, 132, 133, 133, 135, 136, 138, 140, 174, 188, 192, 192], "q = (0, 0, 1)": [20, 20, 28, 28, 30, 52, 52, 52, 70, 78, 90, 90, 97, 97, 98, 119, 131, 134, 134, 135, 136, 141, 141, 165, 190, 190, 196], "q = (1/2, 0, 1/2)": [21, 25, 34, 35, 37, 51, 54, 60, 67, 76, 88, 90, 94, 98, 98, 124, 128, 133, 134, 135, 136, 140, 142, 171, 188, 191, 193]}, "dispersion_cm-1": {"(ζ, 0, 0)": {"ζ = 0": [0, 0, 0, 30, 30, 37, 53, 53, 65, 87, 89, 90, 97, 97, 98, 116, 130, 130, 136, 137, 137, 141, 141, 174, 188, 189, 195], "ζ = 1/2*": [19, 26, 36, 36, 37, 48, 55, 61, 67, 80, 81, 93, 96, 96, 98, 124, 128, 133, 135, 135, 136, 140, 142, 171, 187, 192, 192], "ζ = 1": [20, 20, 28, 28, 30, 52, 52, 52, 70, 78, 90, 90, 97, 97, 98, 119, 131, 134, 134, 135, 136, 141, 141, 165, 190, 190, 196]}, "(ζ, ζ, 0)": {"ζ = 0": [0, 0, 0, 30, 30, 37, 53, 53, 65, 87, 89, 90, 97, 97, 98, 116, 130, 130, 136, 137, 137, 141, 141, 174, 188, 189, 195], "ζ = 1/4*": [22, 23, 26, 33, 34, 48, 55, 57, 60, 81, 88, 94, 94, 96, 99, 124, 127, 133, 134, 136, 136, 140, 141, 174, 188, 190, 193], "ζ = 1/2": [17, 20, 25, 37, 41, 42, 51, 60, 74, 74, 85, 91, 95, 98, 101, 128, 132, 133, 133, 135, 136, 138, 140, 174, 188, 192, 192]}, "(0, 0, ζ)": {"ζ = 0": [0, 0, 0, 30, 30, 37, 53, 53, 65, 87, 87, 90, 97, 97, 99, 116, 130, 133, 136, 136, 137, 141, 141, 174, 189, 189, 193], "ζ = 1/2*": [15, 15, 29, 29, 34, 37, 52, 52, 64, 89, 89, 91, 95, 97, 97, 118, 130, 134, 135, 135, 136, 141, 141, 170, 189, 189, 195], "ζ = 1": [20, 20, 28, 28, 30, 52, 52, 52, 70, 78, 90, 90, 97, 97, 98, 119, 131, 134, 134, 135, 136, 141, 141, 165, 190, 190, 196]}}, "density_of_states": {"bin_width_cm-1": 10, "percent_of_modes": [0, 2, 9, 8, 3, 6, 4, 3, 6, 13, 0, 0, 7, 17, 6, 0, 1, 3, 5, 7]}, "mean_frequency_cm-1": 101, "mean_frequency_by_element_cm-1": {"Ag": 84, "Hf": 123, "Te": 113}, "debye_temperature_of_the_mean_frequency_K": 194, "widest_gap_cm-1": 23, "branch_groups": [{"branches": 15, "range_cm-1": [0, 101], "kinetic_energy_percent": {"Ag": 57, "Te": 31, "Hf": 12}}, {"branches": 8, "range_cm-1": [116, 142], "kinetic_energy_percent": {"Te": 60, "Ag": 39}}, {"branches": 1, "range_cm-1": [165, 174], "kinetic_energy_percent": {"Te": 90}}, {"branches": 3, "range_cm-1": [187, 196], "kinetic_energy_percent": {"Te": 56, "Hf": 37}}], "zero_point_energy_meV_per_atom": 18.8, "vibrational_free_energy_meV_per_atom": {"50 K": 17, "100 K": 8, "200 K": -24, "298 K": -68, "600 K": -247, "1000 K": -545}, "vibrational_entropy_J_per_K_mol_atoms": {"50 K": 10.6, "100 K": 22.6, "200 K": 38.0, "298 K": 47.6, "600 K": 64.8, "1000 K": 77.5}, "isochoric_heat_capacity_J_per_K_mol_atoms": {"50 K": 13.5, "100 K": 20.4, "200 K": 23.6, "298 K": 24.3, "600 K": 24.8, "1000 K": 24.9}, "isochoric_specific_heat_at_298_K_J_per_g_K": 0.195, "mean_on_site_force_constant_N_per_m": {"Ag": 56, "Hf": 191, "Te": 119}, "rms_displacement_along_one_axis_at_298_K_Å": {"Ag": 0.172, "Hf": 0.102, "Te": 0.144}, "rms_displacement_along_one_axis_at_0_K_Å": {"Ag": 0.052, "Hf": 0.033, "Te": 0.043}, "rms_displacement_by_axis_at_298_K_Å": {"Ag": {"c": 0.168, "perpendicular to c": 0.174}, "Hf": {"c": 0.103, "perpendicular to c": 0.102}, "Te": {"c": 0.147, "perpendicular to c": 0.143}}}, "structure": {"cell": {"a": 6.438, "c": 12.875}, "sites": [["Ag", "4c", 0, 0.5, 0], ["Ag", "4e", 0, 0, 0.2443], ["Hf", "2a", 0, 0, 0], ["Te", "8i", 0.2494, 0.2494, 0.1236]], "relaxed_in": "r²SCAN+rVV10", "starting_structure": "a calculated one from the Alexandria database"}, "ground_state": {"method": "r²SCAN+rVV10", "program": "dft", "energy_above_hull_meV_per_atom": 60, "magnetic_order": "none"}, "notes_on_the_results": {"notes": ["The zone's boundary is listed only where a wave doubles the cell. The softest mode there has 51% of its kinetic energy on Ag and 49% on Te, and moves the atoms mostly perpendicular to c. Ag moves furthest."]}, "run_times": {"this_property": ["r²SCAN+rVV10 single point (9 atoms, 128 k-points): 20 s on 4 vCPUs (AMD EPYC).", "r²SCAN+rVV10 single point, 39 runs: from 11 s (9 atoms, 128 k-points) to 40 s (18 atoms, 64 k-points) on 16 vCPUs, summing to 18 min.", "r²SCAN DFPT permittivity and Born charges with their ground state (9 atoms, 75 k-points, further k-points of its own for the field's response): 28 s on 16 vCPUs (AMD EPYC).", "phonopy, phonon spectrum and thermal properties from given force constants (9 atoms): 2 s on 4 vCPUs (AMD EPYC).", "phonopy, phonon density of states from given force constants (9 atoms): 1 s on 4 vCPUs (AMD EPYC).", "phonopy, phonon dispersion from given force constants (9 atoms): 1 s on 4 vCPUs (AMD EPYC).", "Together these used 4.9 vCPU-hours."]}}